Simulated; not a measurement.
{"formula": "La2WO6", "space_group": "P2_12_12_1", "property": "electric field gradients and quadrupole couplings", "method": {"name": "r²SCAN", "program": "dft", "known_error": "In our tests on 74 crystals, 83 quadrupole couplings of various elements lay typically 10% from the measured ones, and within 25% four times in five, though small ones can be far off."}, "notes": ["The gradients are for atoms at rest. Vzz is the tensor's principal value of largest size. A coupling is the size of eQVzz/h, for the isotope's tabulated quadrupole moment Q (Stone, IAEA, INDC(NDS)-0833, 2021). A site's number counts its element's sites in the structure's order.", "Spin–orbit coupling is left out, which can move the gradients at and beside W. In our tests it moved some heavy elements' by next to nothing, and Bi's in Bi₂Se₃ by over half.", "We haven't compared a gradient at W with measurement, so the known error doesn't cover it.", "The remaining notes are on the crystal's structure and ground state.", "A crystal with this formula and space group has been made, but this one began from another, predicted structure, and needn't have the same arrangement of atoms.", "In a wide-gap oxide of Ti, V, Nb, Ta, Mo or W, the gap in r²SCAN is typically 0 to 15% below the measured edge of absorption, by our tests."], "caution": "Some of these results are doubtful; see the notes after them.", "structure": {"cell": {"a": 5.473, "b": 9.418, "c": 10.378}, "sites": [["La", "4a", 0.0276, 0.1051, 0.4583], ["La", "4a", 0.0241, 0.2202, 0.8657], ["W", "4a", 0.0413, 0.4963, 0.3555], ["O", "4a", 0.0647, 0.8527, 0.0211], ["O", "4a", 0.1727, 0.9513, 0.2771], ["O", "4a", 0.1803, 0.6343, 0.2455], ["O", "4a", 0.2041, 0.6359, 0.8245], ["O", "4a", 0.2151, 0.1099, 0.0606], ["O", "4a", 0.2526, 0.5884, 0.4897]], "relaxed_in": "r²SCAN", "starting_structure": "a calculated one from the Alexandria database"}, "values": {"sites": {"La1": {"Vzz_1e21_V_per_m2": 11.2, "asymmetry": 0.61, "Vzz_axis": "at 79° to its shortest bond (to O)", "isotope": "139La", "quadrupole_coupling_size_MHz": 55.6, "highest_NQR_line_MHz": 11.4}, "La2": {"Vzz_1e21_V_per_m2": 8.94, "asymmetry": 0.94, "Vzz_axis": "at 53° to its shortest bond (to O)", "isotope": "139La", "quadrupole_coupling_size_MHz": 44.5, "highest_NQR_line_MHz": 8.63}, "W": {"Vzz_1e21_V_per_m2": 12.1, "asymmetry": 0.52}, "O1": {"Vzz_1e21_V_per_m2": -2.88, "asymmetry": 0.5, "isotope": "17O", "quadrupole_coupling_size_MHz": 1.79, "highest_NQR_line_MHz": 0.512}, "O2": {"Vzz_1e21_V_per_m2": -0.92, "asymmetry": 0.63, "isotope": "17O", "quadrupole_coupling_size_MHz": 0.573, "highest_NQR_line_MHz": 0.161}, "O3": {"Vzz_1e21_V_per_m2": 1.12, "asymmetry": 0.66, "isotope": "17O", "quadrupole_coupling_size_MHz": 0.691, "highest_NQR_line_MHz": 0.193}, "O4": {"Vzz_1e21_V_per_m2": -3.02, "asymmetry": 0.47, "isotope": "17O", "quadrupole_coupling_size_MHz": 1.87, "highest_NQR_line_MHz": 0.539}, "O5": {"Vzz_1e21_V_per_m2": 1.99, "asymmetry": 0.77, "isotope": "17O", "quadrupole_coupling_size_MHz": 1.23, "highest_NQR_line_MHz": 0.338}, "O6": {"Vzz_1e21_V_per_m2": 1.79, "asymmetry": 0.4, "isotope": "17O", "quadrupole_coupling_size_MHz": 1.1, "highest_NQR_line_MHz": 0.322}}}, "ground_state": {"method": "r²SCAN", "program": "dft", "energy_above_hull_meV_per_atom": 0, "magnetic_order": "none"}, "notes_on_the_results": {"notes": ["Where the asymmetry is near 1, Vzz's sign and axis say little."]}, "run_times": {"this_property": ["r²SCAN single point with electric field gradients (36 atoms, 72 k-points): 26 s on 16 vCPUs (AMD EPYC)."]}}